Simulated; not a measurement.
{"formula": "ScNi4P3", "space_group": "P4/mmm", "property": "plasma frequency and Fermi velocity", "method": {"name": "r²SCAN", "program": "The DFT code and BoltzTraP2 26.3.1", "known_error": "In our tests on 28 metals, its plasma frequencies missed the measured ones by 13% in the median and were mostly too high, most of all in the magnets Fe and FeSn, at 1.7 and 2.6 times the measured."}, "notes": ["BoltzTraP2 interpolated the bands from 495 irreducible k-points. The sums over the Fermi surface are at 300 K, without spin–orbit coupling. The plasma frequency is Drude's, unscreened. All electrons are taken to have one mean free path λ, which isn't calculated. Correlations that make electrons heavier are left out."], "structure": {"cell": {"a": 3.727, "c": 7.171}, "sites": [["Sc", "1a", 0, 0, 0], ["Ni", "4i", 0, 0.5, 0.319], ["P", "1b", 0, 0, 0.5], ["P", "2h", 0.5, 0.5, 0.153]], "relaxed_in": "r²SCAN", "starting_structure": "a calculated one from the Alexandria database"}, "values": {"plasma_frequency_eV": 4.89, "rms_fermi_velocity_1e5_m_per_s": 4.55, "resistivity_times_mean_free_path_1e-16_ohm_m2": 9.69, "lowest_plasma_frequency_eV": 4.65, "highest_plasma_frequency_eV": 5.01, "resistivity_times_mean_free_path_along_best_axis_1e-16_ohm_m2": 9.14, "resistivity_times_mean_free_path_along_worst_axis_1e-16_ohm_m2": 11.0}, "ground_state": {"method": "r²SCAN", "program": "dft", "energy_above_hull_meV_per_atom": 22, "magnetic_order": "none"}, "notes_on_the_results": {"notes": ["The plasma frequency is 5.01 eV in the ab plane and 4.65 along c, with a root mean square of 4.89. On their own k-mesh, these sums have 0.55 states per eV and atom at the Fermi level.", "The resistivity times λ is 9.14 × 10⁻¹⁶ Ω m² in the ab plane and 11.0 along c, with a harmonic mean of 9.69."]}, "run_times": {"this_property": ["r²SCAN single point with band energies, 2 runs (8 atoms, 432 k-points): 13 s (bands at 90 k-points) and 17 s (bands at 195 k-points) on 4 vCPUs (AMD EPYC).", "r²SCAN single point with band energies, 3 runs (8 atoms, 432 k-points): from 9 s (bands at 495 k-points) to 13 s (bands at 320 k-points) on 16 vCPUs (AMD EPYC), summing to 33 s.", "BoltzTraP2, band interpolation and Boltzmann transport, 3 runs (8 atoms, 5 bands): from 4 s (90 irreducible k-points) to 7 s (495 irreducible k-points) on 4 vCPUs (AMD EPYC), summing to 17 s.", "Together these used 12 vCPU-minutes."]}}